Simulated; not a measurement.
{"formula": "InGaP2", "space_group": "R3m", "property": "core-level shift in X-ray photoemission", "of": {"line": "In 3d", "reference": "indium, in space group 139"}, "method": {"name": "r²SCAN without spin–orbit coupling, with a core electron taken out of one atom in a supercell of 64 atoms, and the valence electrons relaxed (ΔSCF). Our own script subtracts the reference crystal's result", "program": "VASP 6.6.1, with our DFT code and pydefect 0.10.1 for a charged supercell's images", "known_error": "In our tests on 31 lines of mostly covalent crystals with a gap and no oxygen or halogen, it missed the measured shifts by 0.3 eV on average, usually too high, and by about 0.9 in diamond, AlN and ZnS, while in ionic oxides most shifts were about 1 eV too high."}, "notes": ["The hole leaves the supercell charged. The screening part includes a correction of +0.19 eV for its periodic images, with the electrons' permittivity of 9.7 to 9.8 that our DFT code gives in r²SCAN.", "Counted from the valence band's top, as the known error's measurements of such crystals are too, a shift tells as much of that top as of the atom's charge. Counted from the Fermi level, as most spectra are, the line would lie higher by up to that top's real distance from the conduction band. The top is r²SCAN's, whose error differs between kinds of state, so a small shift between two crystals with unlike tops may be the functional's.", "A positive shift is a higher binding energy than the reference's. The initial-state part is from the level's depth in the ground state, and the screening part is positive where the hole is screened less well than in the reference. Satellites, vibrations and surfaces are left out.", "The level's depth is from the crystal's own cell, and the screening part from two runs of the supercell with the same settings, with the hole and without. There the hole's atom is a species of its own, and the others may have softer PAW files.", "The reference was calculated at its measured structure."], "caution": "The crystal's structure or ground state is in some doubt; see the notes after the results.", "structure": {"cell": {"a": 4.014, "c": 19.761}, "sites": [["In", "3a", 0, 0, 0], ["Ga", "3a", 0, 0, 0.4997], ["P", "3a", 0, 0, 0.1293], ["P", "3a", 0, 0, 0.6187]], "relaxed_in": "r²SCAN", "starting_structure": "a calculated one from the Materials Project"}, "values": {"binding_energy_from_the_valence_band_top_eV": 443.83, "binding_energy_shift_eV": -0.07, "initial_state_part_eV": -0.68, "screening_part_eV": 0.61, "counted_from": "the valence band's top", "reference_counted_from": "the Fermi level"}, "ground_state": {"method": "r²SCAN", "program": "our DFT code", "energy_above_hull_meV_per_atom": 42, "magnetic_order": "none"}, "notes_on_the_results": {"notes": ["The remaining notes are on the crystal's structure and ground state.", "Another structure of this formula, one from Alexandria in space group I-42d, lies 30 meV per atom below the crystal.", "At its size, the gap in r²SCAN is typically 20 to 40% too narrow, by our tests, and can be under half the real one."]}, "run_times": {"this_property": ["Our DFT code, r²SCAN DFPT permittivity and Born charges with their ground state (4 atoms, 392 k-points, 1,323-point k-mesh for the density and further k-points of its own for the field's response): 27 s on 16 vCPUs (AMD EPYC).", "pydefect, image-charge correction: 2 s on 4 vCPUs (AMD EPYC).", "Its runs, timed or not, include those on its reference."]}}